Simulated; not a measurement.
{"material": "amorphous LaPO₄ on 4H-SiC", "family": "amorphous insulators on GaN and silicon carbide", "design": {"channel": "4H-SiC", "host": "La", "guest": "P", "share": 0.5, "nitrogen": 0}, "what": "one cell of amorphous LaPO₄", "formula": "La17O68P17", "method": "Quenched from the melt with the learned potential PET-MAD, which also gave the vibrations, and relaxed with its cell in r²SCAN (our DFT code). The gap with vibrations is from one snapshot, so its difference from the gap at rest is noisy. A gap is at Γ. It passes over one filled level for every 20 anions, and up to as many empty ones that are spread over fewer than ten atoms. The optical permittivity is from r²SCAN in VASP.", "check_against_measurements": {"summary": "Barriers for holes were compared with 18 photoemission values from three groups, mostly of simple oxides on GaN. A change of insulator within one group's values was 0.63 eV off, against 1.03 eV for predicting no change, but among the metal oxides alone it was hardly better than predicting no change. Barriers for electrons failed the same check (1.6 eV off, no better than no change), and oxynitrides, the interface's own dipole and the other properties are unchecked.", "properties": {"barrier for holes": {"bar": "missed, with an error in a change of 0.63 eV, where 0.5 was allowed and predicting no change gives 1.03", "least_change_taken_as_resolved": "0.65 eV"}}, "failed": {"barrier for electrons": "an error in a change of 1.63 eV, against a bar of 0.50 and 1.60 for predicting no change"}}, "known_limit": "Against 12 measured cases on GaN and SiC, ten of this method's conduction edges were within about 0.8 eV, as often high as low. MgO's was about 3 eV too low, and that of an oxide of Al and Ti 1.5 eV too high. So a change in the barrier for electrons between insulators was no better than predicting none.", "caveats": ["By our own rule, a cell is partly crystallised if its cations' strongest Bragg peak is over half a perfect crystal's. Glassy ones have 0.15 to 0.4 of it, and some lie between.", "The hybrid's gaps of these glasses can miss those of real films by about 2 eV either way. Silica's is 9.9 eV against a measured 8.9 (Afanas'ev and Stesmans, 2000), and MgO's barriers on GaN are 2.3 eV for holes and 0.1 for electrons, against a measured 1.2 and 2.8 (Supardan and colleagues, 2019)."], "quench_ps": 13.8, "partly_crystallised": false, "density_g_cm3": 4.116, "optical_permittivity_zz": 2.894, "gap_ev": {"r2scan": 4.622, "hse06": 6.296, "dielectric_dependent_pbe0": 7.93, "dielectric_dependent_pbe0_with_vibrations": 7.427}, "cations": {"La": {"anions_around": 7.412, "median_bond_angstrom": 2.534}, "P": {"anions_around": 4.0, "median_bond_angstrom": 1.536}}, "largest_force_left_ev_angstrom": 0.024, "structure_from_learned_potential": {"lattice_angstrom": [[11.69, 0.0, 0.0], [0.0, 11.69, 0.0], [0.0, 0.0, 11.69]], "sites_fractional": [["La", 0.6885, 0.1867, 0.9552], ["O", 0.217, 0.245, 0.2175], ["P", 0.9661, 0.802, 0.0451], ["O", 0.5337, 0.6429, 0.3796], ["P", 0.2073, 0.6962, 0.5067], ["O", 0.9489, 0.7319, 0.3798], ["O", 0.5911, 0.3767, 0.9867], ["P", 0.3482, 0.7417, 0.7093], ["O", 0.629, 0.8201, 0.7133], ["O", 0.7426, 0.6693, 0.4022], ["O", 0.8696, 0.9116, 0.778], ["La", 0.432, 0.5145, 0.8999], ["O", 0.1817, 0.088, 0.5172], ["O", 0.5525, 0.8664, 0.4469], ["O", 0.6323, 0.7539, 0.2323], ["P", 0.9165, 0.1326, 0.1953], ["P", 0.5196, 0.9366, 0.0194], ["P", 0.5048, 0.271, 0.7054], ["La", 0.3347, 0.1995, 0.4463], ["La", 0.5372, 0.9922, 0.7039], ["O", 0.2722, 0.4045, 0.9081], ["O", 0.8733, 0.4466, 0.6783], ["O", 0.1131, 0.7599, 0.5683], ["O", 0.2547, 0.7794, 0.4158], ["O", 0.4335, 0.9031, 0.1136], ["O", 0.7454, 0.4192, 0.8497], ["O", 0.0561, 0.0374, 0.6839], ["O", 0.1627, 0.573, 0.124], ["O", 0.1651, 0.2775, 0.7633], ["La", 0.8048, 0.0945, 0.4566], ["O", 0.1311, 0.9562, 0.874], ["P", 0.6146, 0.3489, 0.4952], ["P", 0.8398, 0.7663, 0.441], ["La", 0.2505, 0.878, 0.9945], ["O", 0.4304, 0.0152, 0.3618], ["O", 0.1233, 0.4879, 0.7745], ["O", 0.2102, 0.3389, 0.4607], ["La", 0.1494, 0.4409, 0.2994], ["La", 0.7318, 0.7646, 0.862], ["O", 0.5582, 0.1948, 0.7995], ["La", 0.0526, 0.8327, 0.7437], ["O", 0.6381, 0.4747, 0.5104], ["O", 0.2504, 0.7578, 0.7929], ["La", 0.0644, 0.3897, 0.5865], ["O", 0.6406, 0.5806, 0.9564], ["O", 0.4419, 0.6612, 0.7539], ["O", 0.7869, 0.4423, 0.0557], ["O", 0.9875, 0.1901, 0.5492], ["P", 0.8047, 0.0247, 0.7749], ["P", 0.5508, 0.9937, 0.4097], ["O", 0.1756, 0.5822, 0.4586], ["O", 0.9169, 0.0141, 0.2519], ["O", 0.8331, 0.7548, 0.5687], ["O", 0.9869, 0.4399, 0.4203], ["O", 0.2408, 0.7686, 0.1766], ["P", 0.6906, 0.4616, 0.9723], ["O", 0.3523, 0.5948, 0.2225], ["O", 0.3277, 0.662, 0.0154], ["O", 0.8646, 0.1249, 0.8372], ["P", 0.1596, 0.3838, 0.8439], ["La", 0.8371, 0.4232, 0.3091], ["O", 0.1811, 0.037, 0.2503], ["O", 0.6116, 0.8422, 0.011], ["O", 0.6944, 0.0057, 0.8478], ["O", 0.8259, 0.1315, 0.1013], ["O", 0.0295, 0.7479, 0.942], ["O", 0.0669, 0.3504, 0.9343], ["O", 0.7964, 0.8795, 0.392], ["P", 0.6428, 0.647, 0.3075], ["O", 0.8746, 0.5912, 0.845], ["La", 0.9884, 0.5264, 0.021], ["La", 0.4193, 0.7957, 0.2946], ["O", 0.587, 0.0447, 0.058], ["La", 0.6032, 0.678, 0.5801], ["O", 0.892, 0.2181, 0.289], ["La", 0.0801, 0.8764, 0.3223], ["O", 0.503, 0.3184, 0.4371], ["O", 0.216, 0.1015, 0.0471], ["O", 0.582, 0.0685, 0.5128], ["P", 0.1737, 0.1352, 0.1656], ["O", 0.9136, 0.7052, 0.1167], ["O", 0.8636, 0.8775, 0.0074], ["P", 0.2714, 0.6446, 0.1339], ["O", 0.4654, 0.386, 0.7483], ["O", 0.6116, 0.2924, 0.6226], ["O", 0.9944, 0.9899, 0.4825], ["O", 0.035, 0.1554, 0.1333], ["O", 0.3933, 0.8534, 0.6629], ["O", 0.7667, 0.0558, 0.6547], ["O", 0.4173, 0.197, 0.6438], ["La", 0.0708, 0.1351, 0.8781], ["O", 0.6757, 0.5409, 0.2461], ["O", 0.7185, 0.2881, 0.4399], ["La", 0.7419, 0.9143, 0.1751], ["O", 0.3072, 0.67, 0.5979], ["O", 0.4512, 0.9514, 0.9086], ["O", 0.7074, 0.5869, 0.7231], ["P", 0.059, 0.0788, 0.5586], ["O", 0.9866, 0.4343, 0.1868], ["O", 0.0522, 0.8749, 0.1125], ["P", 0.807, 0.5123, 0.7641], ["O", 0.6421, 0.023, 0.3176]]}, "structure_after_r2scan": {"lattice_angstrom": [[11.707, 0.064, 0.099], [0.064, 11.474, -0.144], [0.099, -0.144, 11.944]], "sites_fractional": [["La", 0.6883, 0.1905, 0.9598], ["O", 0.2115, 0.246, 0.2209], ["P", 0.9714, 0.818, 0.0459], ["O", 0.5309, 0.6404, 0.378], ["P", 0.2049, 0.6947, 0.5054], ["O", 0.9585, 0.6975, 0.3882], ["O", 0.5873, 0.3822, 0.9851], ["P", 0.3518, 0.7428, 0.7001], ["O", 0.6282, 0.8238, 0.7089], ["O", 0.7482, 0.65, 0.3706], ["O", 0.8722, 0.9057, 0.778], ["La", 0.4248, 0.529, 0.8924], ["O", 0.1886, 0.0817, 0.5241], ["O", 0.5606, 0.8575, 0.4429], ["O", 0.623, 0.7421, 0.2229], ["P", 0.9113, 0.1386, 0.1961], ["P", 0.5192, 0.941, 0.0269], ["P", 0.5094, 0.2767, 0.7089], ["La", 0.3372, 0.1979, 0.4563], ["La", 0.536, 0.9978, 0.7115], ["O", 0.2683, 0.4148, 0.904], ["O", 0.8782, 0.4401, 0.6863], ["O", 0.1117, 0.745, 0.5812], ["O", 0.2346, 0.781, 0.4126], ["O", 0.4346, 0.907, 0.1213], ["O", 0.7376, 0.4215, 0.8456], ["O", 0.056, 0.0233, 0.6794], ["O", 0.1654, 0.5675, 0.1328], ["O", 0.1638, 0.2786, 0.7666], ["La", 0.8147, 0.0878, 0.4622], ["O", 0.1451, 0.9564, 0.8674], ["P", 0.6197, 0.3443, 0.5006], ["P", 0.8417, 0.7438, 0.4217], ["La", 0.2544, 0.889, 0.0011], ["O", 0.4405, 0.0146, 0.3726], ["O", 0.123, 0.4929, 0.7692], ["O", 0.2074, 0.3331, 0.4604], ["La", 0.1377, 0.4364, 0.3055], ["La", 0.7251, 0.7674, 0.8567], ["O", 0.5632, 0.204, 0.8017], ["La", 0.0608, 0.822, 0.7533], ["O", 0.6528, 0.4715, 0.5036], ["O", 0.2551, 0.7411, 0.7858], ["La", 0.0642, 0.3863, 0.5898], ["O", 0.6318, 0.5893, 0.95], ["O", 0.4497, 0.6618, 0.7353], ["O", 0.7824, 0.4557, 0.0448], ["O", 0.9918, 0.1817, 0.5532], ["P", 0.8097, 0.0237, 0.7761], ["P", 0.5607, 0.9886, 0.4167], ["O", 0.1838, 0.5742, 0.4607], ["O", 0.9093, 0.0155, 0.244], ["O", 0.8087, 0.7477, 0.544], ["O", 0.9825, 0.4299, 0.4285], ["O", 0.2257, 0.7753, 0.1768], ["P", 0.6839, 0.4689, 0.9666], ["O", 0.3583, 0.612, 0.2139], ["O", 0.3147, 0.6691, 0.0144], ["O", 0.8701, 0.123, 0.8419], ["P", 0.157, 0.392, 0.842], ["La", 0.8267, 0.4267, 0.3266], ["O", 0.1729, 0.0328, 0.2452], ["O", 0.6096, 0.843, 0.0118], ["O", 0.6972, 0.0079, 0.8474], ["O", 0.8229, 0.1459, 0.1044], ["O", 0.0298, 0.7414, 0.9534], ["O", 0.0634, 0.3631, 0.932], ["O", 0.8214, 0.859, 0.3626], ["P", 0.6316, 0.6341, 0.2952], ["O", 0.8723, 0.5915, 0.8507], ["La", 0.9822, 0.5313, 0.0341], ["La", 0.4108, 0.7998, 0.3018], ["O", 0.5878, 0.0497, 0.0646], ["La", 0.6122, 0.6773, 0.5722], ["O", 0.8903, 0.2209, 0.295], ["La", 0.0572, 0.8649, 0.3004], ["O", 0.5064, 0.3174, 0.4489], ["O", 0.2128, 0.1059, 0.0492], ["O", 0.5921, 0.0592, 0.5216], ["P", 0.1674, 0.1354, 0.1676], ["O", 0.9397, 0.7438, 0.1486], ["O", 0.8567, 0.8693, 0.0061], ["P", 0.2663, 0.6504, 0.1342], ["O", 0.4642, 0.3943, 0.7475], ["O", 0.6166, 0.2994, 0.6276], ["O", 0.0033, 0.9818, 0.4758], ["O", 0.0309, 0.162, 0.1371], ["O", 0.3883, 0.8645, 0.6714], ["O", 0.777, 0.057, 0.6589], ["O", 0.425, 0.1978, 0.6488], ["La", 0.075, 0.1356, 0.8777], ["O", 0.6542, 0.5198, 0.2377], ["O", 0.7205, 0.2751, 0.4456], ["La", 0.738, 0.9058, 0.1748], ["O", 0.3181, 0.6825, 0.5814], ["O", 0.4506, 0.9582, 0.9201], ["O", 0.7154, 0.5904, 0.7196], ["P", 0.0645, 0.0677, 0.5589], ["O", 0.9709, 0.4489, 0.1977], ["O", 0.0538, 0.9119, 0.0854], ["P", 0.8083, 0.5118, 0.7674], ["O", 0.6527, 0.0181, 0.3273]]}, "run_times": ["r²SCAN and HSE06 on the channel's crystal in our DFT code (8 atoms): 8 s on 16 vCPUs (Intel Xeon).", "melt, quench and vibrations of the glass with PET-MAD, 6 runs (102 atoms): 2,076 to 2,611 s each on 4 vCPUs (AMD EPYC).", "r²SCAN relaxation of the glass in our DFT code, 6 runs (102 atoms): 250 to 768 s each on 16 vCPUs (AMD EPYC, Intel Xeon).", "levels of the glass in our DFT code, once with HSE06 and twice with dielectric-dependent PBE0, 6 runs (102 atoms): 249 to 305 s each on 16 vCPUs (AMD EPYC).", "melt and quench of the insulator on the channel with PET-MAD, 10 runs (276 atoms): 1,355 to 2,078 s each on 16 vCPUs (AMD EPYC).", "r²SCAN relaxation of the stack in our DFT code, 10 runs (372 atoms): 256 to 1,063 s each on 16 vCPUs (AMD EPYC, Intel Xeon)."]}